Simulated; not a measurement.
{"formula": "BeSiAsP", "space_group": "I2_12_12_1", "property": "lattice thermal conductivity", "of": {"temperature_K": 600}, "method": {"name": "the phonons' Boltzmann equation with three-phonon, four-phonon and isotope scattering, and wave-like tunnelling between branches, on forces from r²SCAN", "program": "The DFT code, phono3py 4.13 and FourPhonon 1.3, with our own scripts for the force constants", "known_error": "In our test of r²SCAN near 300 K on 44 crystals that are bonded in three dimensions, it lay typically 13% above single crystals' measured values and 50% above polycrystals', and one in ten was off by a factor of 2."}, "notes": ["As and P are ordered here on sites with like surroundings, over which a real sample may mix them at random. The conductivity is the ordered model's. Scattering by disorder is left out, so the disordered alloy's may be several times lower, above all where it mixes unlike masses.", "The conductivity is a mean over directions, for the perfect lattice as it is at 0 K, whether or not that survives to this temperature.", "The force constants were fitted to the forces in 178 randomly displaced supercells, with Born charges found by perturbation theory with r²SCAN.", "The strongest bonds set the cubic forces' share, which says little of a loosely held atom.", "The carriers' medians are weighted by the heat that each mode carries, and that of the free path needn't be the product of the other two. These medians follow whichever modes still carry the heat, so more scattering can raise them.", "Branches are counted from the lowest at each wavevector.", "The phonons' mesh has 1,210 wavevectors, and a listed mode's share of the heat is that of all its equivalent wavevectors together. The modes nearest Γ also stand for the longer waves that the mesh misses, so their shares, and those of the lowest frequencies, depend on the mesh.", "The grains' walls are taken to scatter every phonon. The values by axis within one grain have the bulk crystal's tunnelling.", "Wavevectors q are in the reciprocal axes of the conventional cell.", "The remaining notes are on the crystal's structure and ground state.", "The gap in r²SCAN is typically 20 to 30% too narrow, by our tests."], "values": {"conductivity_W_per_m_K": 41, "conductivity_by_axis_W_per_m_K": {"a": 42, "b": 44, "c": 38}, "isotopically_pure_conductivity_W_per_m_K": 42, "conductivity_in_100_nm_grains_W_per_m_K": 15, "conductivity_by_axis_within_one_100_nm_grain_W_per_m_K": {"a": 16, "b": 17, "c": 11}, "frequency_below_which_heat_is_carried_in_100_nm_grains_cm-1": {"50%": 111, "90%": 203}, "percent_of_heat_by_the_lowest_three_branches_in_100_nm_grains": 64, "lattice_thermal_diffusivity_mm2_per_s": 19, "isochoric_heat_capacity_MJ_per_m3_K": 2.18, "heat_carriers": {"median_free_path_nm": 270, "median_speed_km_per_s": 3.8, "median_lifetime_ps": 67, "percent_of_heat_capacity_that_carries_half_the_heat": 1.2}, "frequency_below_which_heat_is_carried_cm-1": {"50%": 80, "90%": 178}, "percent_of_heat_by_frequency_cm-1": {"0 to 40": 12, "40 to 60": 14, "60 to 80": 24, "80 to 100": 19, "100 to 120": 12, "120 to 140": 4, "140 to 160": 3, "160 to 180": 3, "180 to 200": 5, "over 200": 5}, "percent_of_heat_by_branch": {"1": 39, "2": 26, "3": 20, "4": 2, "5": 2, "6": 1, "7 to 24": 11}, "modes_that_carry_the_most_heat": [{"branch": 1, "at": "q = (1/11, 0, 1/5)", "equivalent_wavevectors": 4, "frequency_cm-1": 33, "speed_km_per_s": 3.8, "lifetime_ps": 420, "percent_of_heat": 2.3}, {"branch": 1, "at": "q = (0, 1/11, 1/5)", "equivalent_wavevectors": 4, "frequency_cm-1": 33, "speed_km_per_s": 3.7, "lifetime_ps": 400, "percent_of_heat": 2.1}, {"branch": 3, "at": "q = (0, 0, 1/5)", "equivalent_wavevectors": 2, "frequency_cm-1": 44, "speed_km_per_s": 6.8, "lifetime_ps": 190, "percent_of_heat": 2.1}, {"branch": 1, "at": "q = (1/11, 1/11, 0)", "equivalent_wavevectors": 4, "frequency_cm-1": 31, "speed_km_per_s": 3.7, "lifetime_ps": 410, "percent_of_heat": 2.0}, {"branch": 3, "at": "q = (0, 1/11, 0)", "equivalent_wavevectors": 2, "frequency_cm-1": 40, "speed_km_per_s": 6.8, "lifetime_ps": 190, "percent_of_heat": 1.8}, {"branch": 3, "at": "q = (1/11, 0, 0)", "equivalent_wavevectors": 2, "frequency_cm-1": 40, "speed_km_per_s": 6.7, "lifetime_ps": 180, "percent_of_heat": 1.7}, {"branch": 3, "at": "q = (1/11, 1/11, 1/5)", "equivalent_wavevectors": 8, "frequency_cm-1": 79, "speed_km_per_s": 7.2, "lifetime_ps": 49, "percent_of_heat": 1.7}, {"branch": 3, "at": "q = (1/11, 1/11, 0)", "equivalent_wavevectors": 4, "frequency_cm-1": 61, "speed_km_per_s": 7.0, "lifetime_ps": 86, "percent_of_heat": 1.5}], "heat_capacity_weighted_anharmonic_linewidth_percent_of_frequency": 0.76, "cubic_forces_at_classical_thermal_displacements_percent_of_harmonic": 20, "four_phonon_percent_of_heat_carrying_phonons_scattering": 14, "tunnelling_percent_of_conductivity": 0}, "structure": {"cell": {"a": 5.221, "b": 5.233, "c": 10.416}, "sites": [["Be", "4c", 0, 0.25, 0.119], ["Si", "4c", 0, 0.25, 0.6213], ["As", "4a", 0.7692, 0, 0.25], ["P", "4b", 0.25, 0.0107, 0]], "relaxed_in": "r²SCAN", "starting_structure": "a calculated one from the Open Quantum Materials Database"}, "ground_state": {"method": "r²SCAN", "program": "dft", "energy_above_hull_meV_per_atom": 8, "magnetic_order": "none"}, "notes_on_the_results": {"notes": ["The conductivity would be 18% higher without four-phonon scattering, and 1% lower in the relaxation-time approximation.", "Our own correction for the longest sound waves, which phono3py's mesh samples poorly, gives 10% of the conductivity.", "By the fitted force constants, the lowest optical mode at Γ is 161 cm⁻¹, with 43% of its kinetic energy on As, 34% on P and 17% on Si; and the lowest mode of the waves that double the cell, at q = (1/2, 1/2, 0), is 98 cm⁻¹, with 83% of its kinetic energy on As and 13% on Si.", "A separate calculation of its harmonic spectrum, by frozen waves, found no imaginary mode at its own wavevectors."]}, "run_times": {"this_property": ["Drawing of randomly displaced supercells: 1 s on 4 vCPUs (Intel Xeon).", "r²SCAN single point, 78 runs: from 7 s (24 atoms, 32 k-points) to 19 s (40 atoms, 24 k-points) on 16 vCPUs (AMD EPYC), summing to 14 min.", "r²SCAN single point, 104 runs: from 10 s (24 atoms, 16 k-points) to 27 s (40 atoms, 2×2×2 k-mesh) on 4 vCPUs (AMD EPYC), summing to 28 min.", "r²SCAN DFPT permittivity and Born charges with their ground state (8 atoms, 144 k-points, 9×9×9 k-mesh for the density and further k-points of its own for the field's response): 28 s on 16 vCPUs (AMD EPYC).", "phono3py and FourPhonon, phonon Boltzmann transport with three-phonon scattering and randomly sampled four-phonon processes, after a fit of force constants to given forces (8 atoms, 1,210 three-phonon q-points): 4.0 min on 16 vCPUs (Intel Xeon).", "Together these used 6.8 vCPU-hours."]}}